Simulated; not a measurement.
{"formula": "BaCa4Zn2", "space_group": "Cmmm", "property": "optical response and colour of a metal", "method": {"name": "r²SCAN", "program": "dft", "known_error": "In our tests on 21 metals, its reflectance near 633 nm missed the measured one by 4 percentage points in the median, but by 19 to 28 in copper, TiN and AuAl₂, and in an earlier test by 38 in VN."}, "notes": ["The spectrum is that of independent particles, without local fields or spin–orbit coupling. The free electrons' damping isn't calculated, but taken as 0.1 eV. The transitions between bands are smeared by 0.1 eV, and their lifetimes, which would smooth peaks and dips, are left out.", "A reflectance is a flat surface's at normal incidence, and the colour is that of its mirror reflection in daylight. They and ε are means over polarisations. The film is free-standing and has that mean ε, and the sunlight is AM1.5G. The sphere is far smaller than the wavelength, and a value for a range is a mean over photon energy.", "The lowest plasmon is taken as the first energy at which ε₁ rises through zero with an ε₂ under 2, or under 5 if that zero is sharp. The strongest peak of energy loss can lie far higher. Over 8 eV ε₁ often grazes zero, so the plasmon can be many eV wide, and another zero could have counted. Its energy hasn't been tested against measurement."], "values": {"unscreened_plasma_energy_of_free_electrons_eV": 2.71, "least_unscreened_plasma_energy_over_polarisations_eV": 2.45, "polarisation_of_plasmon_and_onset": "along b", "lowest_plasmon_eV": 8.61, "interband_onset_eV": null, "reflectance_percent": {"450 nm": 48, "550 nm": 62, "633 nm": 66, "650 nm": 67}, "permittivity_at_633_nm": {"ε1": -8.1, "ε2": 6.7}, "interband_ε2": {"0.5 eV": 66, "0.75 eV": 45, "1 eV": 32, "1.25 eV": 24, "1.5 eV": 14, "2 eV": 6.4, "3 eV": 4.6, "5 eV": 2.7}, "plasmonic_quality_−ε1/ε2_at_633_nm": 1.2, "colour_CIELAB": {"L*": 83, "a*": -1, "b*": 12, "C*": 12}, "sunlight_absorbed_by_an_opaque_piece_percent": 35, "daylight_through_a_10_nm_film_percent": 54, "width_of_hyperbolic_range_eV": 0.0, "absorption_of_a_small_sphere_in_water_um2_per_um3": {"400 to 700 nm": 46, "700 to 1350 nm": 6.3}, "mean_interband_ε2_from_800_to_2500_nm": 34}, "structure": {"cell": {"a": 5.281, "b": 17.987, "c": 5.281}, "sites": [["Ba", "2a", 0, 0, 0], ["Ca", "4i", 0, 0.3314, 0], ["Ca", "4j", 0, 0.1676, 0.5], ["Zn", "4j", 0, 0.4324, 0.5]], "relaxed_in": "r²SCAN", "starting_structure": "a calculated one from the Alexandria database"}, "ground_state": {"method": "r²SCAN", "program": "dft", "energy_above_hull_meV_per_atom": 81, "magnetic_order": "none"}, "notes_on_the_results": {"notes": ["The free electrons' plasma energy is 2.71 eV (2.4 along a, 3.0 along b and 2.7 along c). The plasmon is given for light polarised along b, where the crystal conducts best. With the transitions between bands, the lowest plasmon lies at 8.61 eV, where that polarisation's ε₁ rises through zero and ε₂, with the free electrons' part, is 0.36.", "Up to 8 eV, the mean ε₂ of the transitions between bands has a local peak of 3.0 at 5.2 eV. For light polarised along b, the ε₂ of the transitions between bands is already over 1 at 0.3 eV, the lowest energy that is looked at, so no onset is given. A clear window, in which it stays under 1 just above the plasmon, is looked for only where the plasmon lies under 5 eV.", "At 633 nm, by axis, ε is −6.3 + 8.5i along a, −14 + 4.7i along b and −4.5 + 7.0i along c. Depending on the polarisation, it reflects 60% along a, 85% along b and 54% along c, a contrast of 31 points.", "Between 0.5 and 5 eV, a small sphere of it in water absorbs with its most prominent peak at 4.48 eV, where its cross-section for each volume is 107 μm² per μm³ and ε is −1.4 + 1.9i. The sphere's plasmon needs ε₁ near −3.5 and a small ε₂.", "From 4.96 eV to 5.04 eV, ε₁ is negative for one polarisation and positive for another. But to count as hyperbolic it has to be larger in size than ε₂ in both, and no such range is 0.05 eV wide. Within that stretch it comes nearest at 5.00 eV, where ε is −0.03 + 2.9i along a, −0.05 + 2.3i along b and 0.02 + 2.8i along c."]}, "run_times": {"this_property": ["r²SCAN single point with independent-particle optics (7 atoms, 280 k-points, 140-point k-mesh for the optics, 130 bands, k·p interpolation between the k-points): 85 s on 4 vCPUs (Intel Xeon)."]}}